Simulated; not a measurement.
{"formula": "Mg2CdO3", "space_group": "P-3m1", "property": "self-trapping of a carrier as a small polaron", "of": {"carrier": "electron"}, "method": {"name": "r²SCAN supercell at one k-point, searched from several distortions in PBEsol, with the carrier's self-interaction avoided by taking its energy from an orbital of the distorted, neutral cell and its forces from a run with a twentieth of it", "program": "VASP 6.6.1, with our DFT code for the permittivities", "known_error": "In 34 cases in oxides and halides, of which only three were free holes, it agreed with measurement on whether a carrier traps itself."}, "notes": ["A starting distortion around a single atom was calculated for Cd, and for no other element.", "The remaining notes are on the crystal's structure and ground state.", "The gap in r²SCAN is typically 20 to 30% too narrow, by our tests."], "values": {"trapping_energy_eV": 0.0}, "structure": {"cell": {"a": 3.08, "c": 7.702}, "sites": [["Mg", "2d", "1/3", "2/3", 0.344], ["Cd", "1a", 0, 0, 0], ["O", "1b", 0, 0, 0.5], ["O", "2d", "1/3", "2/3", 0.8055]], "relaxed_in": "r²SCAN", "starting_structure": "a calculated one from the Open Quantum Materials Database"}, "ground_state": {"method": "r²SCAN", "program": "our DFT code", "energy_above_hull_meV_per_atom": 53, "magnetic_order": "none"}, "notes_on_the_results": {"notes": ["The supercell has 72 atoms, and its images lie 9.9 Å apart. In that cell, at one mean-value k-point, away from Γ, VASP relaxed two starting distortions with PBEsol, in which none bound the electron, and then the likeliest of them with r²SCAN. In r²SCAN, at that k-point, the undistorted cell's lowest empty orbital is 60% on O, 33% on Cd and 7% on Mg, counting only what lies within spheres about the atoms, which would miss much of it if it is s-like.", "No self-trapped electron was found. From the likeliest starting structure it spread too far to count as localised in both functionals, even when the forces that it exerts on the atoms were artificially increased. So the trapping energy is given as 0. A large polaron, wider than the cell, isn't ruled out."]}, "run_times": {"this_property": ["Our DFT code, r²SCAN single point (6 atoms, 144 k-points): 4 s on 4 vCPUs (Intel Xeon 6975P-C).", "Our DFT code, r²SCAN DFPT Γ-point phonons, permittivity and Born charges with their ground state (6 atoms, 243 k-points, further k-points of its own for the field's response): 14 s on 16 vCPUs (AMD EPYC).", "pydefect, finite-size charge corrections, 2 runs: 2 to 3 s each on 4 vCPUs (AMD EPYC)."]}}